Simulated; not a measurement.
{"formula": "Rb2Zn3BeF12", "space_group": "R-3m", "property": "Bader charges", "method": {"name": "r²SCAN, with Bader's analysis of the density", "program": "our DFT code", "known_error": "In our tests on over 100 crystals, our DFT code's and VASP's mean charges of an element differed by 0.01 e in the median, and by about 0.3 e at most, in perchlorates, where our DFT code's match a calculation with all the electrons."}, "notes": ["A Bader charge is not an oxidation state: in a salt it's usually smaller, and in an alloy it also counts how the atoms share the space.", "Our own script averages the atoms' charges, and gives any maximum of the density on a bond between two like atoms of a non-metal or metalloid to those atoms.", "Electrons between the atoms, as in an electride, count as an atom's unless the density has a maximum there.", "The remaining notes are on the crystal's structure and ground state.", "Without a U, r²SCAN can turn an insulating oxide or halide with moments into a metal.", "r²SCAN can give a metal moments that are too large, or that the real one lacks, and can choose the wrong order."], "structure": {"cell": {"a": 7.159, "c": 16.577}, "sites": [["Rb", "6c", 0, 0, 0.365], ["Zn", "9d", 0.5, 0, 0.5], ["Be", "3a", 0, 0, 0], ["F", "18h", 0.1178, 0.8822, 0.9429], ["F", "18h", 0.1312, 0.8688, 0.1997]], "relaxed_in": "r²SCAN", "starting_structure": "a calculated one from the Alexandria database"}, "values": {"mean_charges_e": {"Rb": 0.94, "Zn": 1.68, "Be": 1.81, "F": -0.73}, "mean_basin_volumes_Å3": {"Rb": 27.9, "Zn": 7.5, "Be": 1.4, "F": 13.8}}, "ground_state": {"method": "r²SCAN", "program": "our DFT code", "energy_above_hull_meV_per_atom": 59, "magnetic_order": "ferromagnetic"}, "notes_on_the_results": {"notes": ["The remaining notes are on the crystal's structure and ground state.", "The ground state's Fermi level lies about 0.4 eV below a gap of about 6.0 eV, with 2 holes between them for every 18 atoms."]}, "run_times": {"this_property": ["Our DFT code, r²SCAN single point with Bader charges (18 atoms, 484 k-points, spin-polarised): 28 s on 16 vCPUs (Intel Xeon)."]}}